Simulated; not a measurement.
{"step": "IrCl3* + Zn* → IrCl2* + ZnCl*", "covered_by": "Zn*, 16 in the cell, or 15.5 a nm²", "face": "Ir(111)", "about": "Part of a network of reactions for the thermal atomic layer deposition of Ir on itself. The slab was cut from the crystal at rev-vdW-DF2's lattice (a = 3.859 Å), and is 11.1 Å thick, with its lowest 67% of atoms held. In rev-vdW-DF2's tests of this slab with Cl, CO and an adatom, a finer k-mesh than the energies' moved an energy of adsorption by up to 0.02 eV (1.0%), a wider cell (where the site was the same) by 0.05 eV (2.3%), and more held layers by 0.06 eV (2.9%), where the percentages are of those energies' mean size.", "method": "Plane-wave PAW DFT in our DFT code. rev-vdW-DF2 made the structures and vibrations, from starts that learned potentials proposed, and r²SCAN+rVV10, optB88-vdW and RPBE are single points on those structures. optB88-vdW is close kin to rev-vdW-DF2, so their agreement shows little. RPBE has no dispersion, so it binds large fragments too weakly, to the slab and to each other. A star marks what is adsorbed. Energies are electronic, with no zero-point energy unless they say so. PET-MAD ran with D3 dispersion. The slab is Ir96, with its lowest 64 atoms held, in a cell of 1.03 nm² by 30 Å, with a dipole correction. Its k-mesh is 2×2 shifted for structures and 3×3 shifted for energies, which are extrapolated from a Gaussian smearing of 0.2 eV. Each energy had a search for lower electronic states. rev-vdW-DF2's also tested for a magnet, and the other methods have spin only where it found one. In a bond or a structure the slab's atoms are marked (s) and the layer's (l), and z is from the slab's highest atom under the layer alone. Atoms count as bonded within 1.22 times the sum of their covalent radii plus 0.1 Å, and hollows of different stacking aren't told apart. Wavenumbers are with the slab held still, so by the reduced mass the stretch of a bond to one of its atoms is too low, by up to about half where that atom is much the lighter. The layer is held still too, so the stretch of a heavy atom's bond to one of its light atoms can be several times too low. The layer serves as the surface. Its atoms stay near their places in the lowest arrangement found in which all touch the slab, and none of the slab's moves by over about 1.8 Å. Each energy is taken against that layer alone. Whatever the equation names is added to the whole layer. Whether such a layer would form, or last at a process's temperature, isn't tested here. Each reactant and product is at its lowest found, in a cell of its own with the whole layer.", "the_layer_alone_in_rev-vdW-DF2": {"copies_by_their_bonds": {"Zn to 3 Ir": 16}, "contacts_of_bonding_length_between_copies": {"Zn–Zn": 48}}, "search": "The learned potential PET-MAD began 36 scans and 80 guesses with the bonds half made, and refined the lowest. DFT tried 1 of its lowest paths, and a lower one may exist. Moves between sites are taken to be faster than the step.", "known_errors": ["Against 15 barriers of small molecules on Ru, Rh, Ir and NiAl, derived from measurements (three are those of functionals that match molecular beams, one of them RPBE), the mean absolute error was 0.41 eV (46% of the mean size) in rev-vdW-DF2, 0.50 (55%) in r²SCAN+rVV10, 0.35 (39%) in optB88-vdW and 0.16 (18%) in RPBE. On average rev-vdW-DF2 put the 7 from the gas 0.56 eV (77%) too low, the 5 splittings on the surface 0.29 eV (31%) too low and the 3 recombinations 0.28 eV (22%) too high. In rev-vdW-DF2, 29 differences between them of over 0.2 eV (0.87 on average) were 58% off, and 86% had the right sign. So rev-vdW-DF2 missed our pass mark (0.2 eV and 25%, with differences under 50% off and 85% right in sign). RPBE met it. Trends between faces are barely tested. No measured case had a halogen, a precursor or a large ligand, or was on Mo or a silicide.", "In all 26 whole reactions that were checked against tabulated enthalpies (of metal halides, carbonyls and RuO₄), all four methods put the way from the gaseous precursor to the film too far uphill, by a mean 1.6 to 1.9 eV a molecule (47% to 57% of the mean size). Their spread doesn't show this error, and how it's shared among the steps is unknown.", "That check is of clean faces. Among spectators only two values were checked, water's binding among O on Ru and CO's barrier to burning among O on Rh (with 0.44 of a layer, against the measured 0.5), and the mean absolute error was 0.18 eV (20% of the mean size) in rev-vdW-DF2, 0.33 (37%) in r²SCAN+rVV10, 0.18 (21%) in optB88-vdW and 0.27 (30%) in RPBE. These are too few for a pass.", "A lower arrangement may exist. A fragment that is no step's reactant has seldom had such a start.", "Of 161 random states and tops on covered faces, a search twice as long from another seed found one lower by over 0.1 eV for 29 (18%), by 1.12 eV at most, and only a higher one for 25. It found one for 1 of the 2 that had none.", "In 14 random cases with no spin in the narrower cells, VASP's r²SCAN+rVV10 gave the saddles' heights over their two ends within 0.008 eV of this program's on average (1.0% of their mean size), and 0.04 eV at worst."], "outcome": "On the lowest proposed path DFT couldn't converge this step's saddle, so the barrier is only an estimate, which may be too high or too low. The top is no stationary point: DFT relaxed it with its reacting coordinates held where PET-MAD's path was highest, and with springs on any other bond within the adsorbate that was about to part. ", "top_above_the_reactants_eV": {"clean": {"rev-vdW-DF2": 0.08, "r²SCAN+rVV10": 0.08, "optB88-vdW": 0.05, "RPBE": 0.12}}, "in_rev-vdW-DF2": {"apart": {"IrCl3*": "Ir to 3 Zn; Cl to 1 Zn (×2)", "Zn*": "Zn to 3 Zn"}, "at_the_top": {"bonds_to_the_slab_Å": {"Ir1–Zn(l)": [2.51, 2.7, 2.7], "Cl2–Zn(l)": [2.46], "Cl4–Zn(l)": [2.45], "Zn5–Zn(l)": [2.42, 2.82, 2.83]}, "own_bonds_Å": {"Ir1–Cl2": 2.38, "Ir1–Cl3": 2.35, "Ir1–Cl4": 2.38, "Ir1–Zn5": 2.46}, "bader_charge_e": -1.03, "bader_charges_e": {"Ir1": 0.03, "Cl2": -0.46, "Cl3": -0.45, "Cl4": -0.46, "Zn5": 0.31}, "work_function_eV": {"the_layer_alone": 4.69, "with_it": 5.65}, "structure_Å": "Ir1 0.00 0.00 4.25; Cl2 -2.34 -0.36 4.43; Cl3 0.00 -0.01 6.60; Cl4 2.34 -0.38 4.43; Zn5 0.01 2.46 4.27; Zn(l) 1.30 1.11 2.16; Zn(l) -1.32 1.10 2.17; Zn(l) -0.01 -1.34 2.13; Zn(l) -2.79 -1.29 2.20; Zn(l) 2.77 -1.29 2.20; Zn(l) -0.01 3.64 2.16"}}, "notes": ["The equation's Zn* is a further atom on the whole layer, which is often bound more weakly than the layer's own, and its coverage isn't the layer's. Handing the same piece to the layer's own atoms is another step, the plain splitting.", "Where a top lies below the reactants or the products, the barrier is only the rise to the higher of those."], "doubts": ["Some of these results are doubtful; see the notes after them."], "notes_on_the_results": {"doubts": ["On PET-MAD 104 of 112 starts of IrCl3* broke up, so it may split as it lands. Its state is only the lowest that stayed whole.", "On PET-MAD 82 of 112 starts of IrCl3* on the clean face broke up, so it may split as it lands. Its state is only the lowest that stayed whole.", "On the clean face, past the top the new bond has formed, but the products are still joined. DFT didn't follow the rest of the way, so the barrier may be too low."]}, "run_times": ["a search for a fragment's layers with the learned potential PET-MAD (118 atoms): 1,803 s on 16 vCPUs (AMD EPYC).", "anneals by molecular dynamics, and relaxations with a learned potential, and not DFT (112 atoms): 116 s on one shared H100.", "relaxations with a learned potential, and not DFT (112 atoms): 1 s on one shared H100.", "rev-vdW-DF2 relaxation of a slab in our DFT code, 2 runs (112 atoms): 71 to 82 s each on 16 vCPUs (AMD EPYC).", "rev-vdW-DF2 single point on a slab in our DFT code, with a search for lower electronic states, 4 runs (112 to 117 atoms): 49 to 2,649 s each on 16 vCPUs (AMD EPYC, Intel Xeon).", "a search for a fragment's poses with the learned potential PET-MAD (116 atoms): 1,239 s on 16 vCPUs (AMD EPYC).", "a search for a step's saddles with the learned potential PET-MAD (117 atoms): 5,767 s on 16 vCPUs (AMD EPYC).", "rev-vdW-DF2 search for a saddle and its ends in our DFT code, with the learned potential PET-MAD choosing the steps (117 atoms): 2,096 s on 16 vCPUs (AMD EPYC).", "r²SCAN+rVV10 single point on a slab in our DFT code, with a search for lower electronic states, 2 runs (112 to 117 atoms): 345 to 868 s each on 16 vCPUs (AMD EPYC, Intel Xeon).", "optB88-vdW single point on a slab in our DFT code, with a search for lower electronic states, 2 runs (112 to 117 atoms): 155 to 199 s each on 16 vCPUs (Intel Xeon).", "RPBE single point on a slab in our DFT code, with a search for lower electronic states, 2 runs (112 to 117 atoms): 77 to 105 s each on 16 vCPUs (AMD EPYC).", "rev-vdW-DF2 force constants of an adsorbate by finite differences in our DFT code (117 atoms): 791 s on 16 vCPUs (AMD EPYC)."]}